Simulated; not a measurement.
{"formula": "YIrF6", "space_group": "R-3", "property": "Mössbauer parameters", "of": {"nucleus": "193Ir"}, "method": {"name": "r²SCAN", "program": "dft", "known_error": "These runs use's own PAW data, which differ from the ground state's."}, "notes": ["Spin–orbit coupling is left out, which can move the gradients at and beside Ir. In our tests it moved some heavy elements' by next to nothing, and Bi's in Bi₂Se₃ by over half.", "The remaining notes are on the crystal's structure and ground state.", "In our tests on compounds of Rh, Ir, Pd, Pt or Au with oxygen or a halogen, the gap in r²SCAN was typically 30 to 50% narrower than HSE06's, which may itself be too wide.", "With spin–orbit coupling a gap in r²SCAN is usually too narrow, so it needn't be nearer the real one than the gap without."], "values": {"sites": {"Ir": {"isomer_shift_mm_per_s": -3.25, "quadrupole_splitting_mm_per_s": 0.22, "Vzz_1e21_V_per_m2": 1.42, "asymmetry": 0, "Vzz_axis": "along c"}}}, "structure": {"cell": {"a": 5.279, "c": 14.838}, "sites": [["Y", "3a", 0, 0, 0], ["Ir", "3b", 0, 0, 0.5], ["F", "18f", 0.0193, 0.3719, 0.2474]], "relaxed_in": "r²SCAN", "starting_structure": "a calculated one from the Alexandria database"}, "ground_state": {"method": "r²SCAN", "program": "dft", "energy_above_hull_meV_per_atom": 73, "magnetic_order": "none"}, "notes_on_the_results": {"notes": ["The parameters are for atoms at rest. Velocities are for the γ ray of 73 keV. The splitting has the sign of eQVzz, for the ground level's tabulated quadrupole moment Q of +751 mb (Stone, IAEA, INDC(NDS)-0833, 2021).", "By Löwdin's projections in the DFT code, Ir's d orbitals hold 7.11 electrons, and dxy + dx²−y² − (dxz + dyz)/2 − dz² is +0.08, with z along the axis of Vzz. These counts move charge from anions to cations, so they compare only between sites with like neighbours, and to about 0.03 electron. A positive imbalance makes Vzz more positive, but uneven p orbitals, which aren't counted, often outweigh it.", "The isomer shift is against Ir metal, from the density at the nucleus by a straight line that is fitted to the measured shifts of 7 sites. So few sites make the known error itself unsure, and five of them are complex ions, which we calculated in salts of our own choice."]}, "run_times": {"this_property": ["r²SCAN single point with electric field gradients (8 atoms, 7×7×7 k-mesh): 21 s on 4 vCPUs (Intel Xeon).", "r²SCAN single point (8 atoms, 7×7×7 k-mesh): 8 s on 4 vCPUs (AMD EPYC).", "Together these used 1.9 vCPU-minutes."]}}